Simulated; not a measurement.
{"series": "abstraction by a radical, as the reaction changes (crystal: GaN; face: (0001)-2×2 with N adatoms; cover of the other sites: H; at a surface N adatom)", "what_changes": "the reaction", "about": "These values are gathered from the members' own records, and the series may have further members that aren't given here. A pair of members is compared in the methods that have both. The methods disagree on it if two put it in opposite orders, each by more than any stated margin, and it's otherwise too close to tell if one is within that margin. Signs are counted likewise. A percentage is null where the mean size is within the margin. Agreement between methods doesn't show that they're right.", "quantities": [{"quantity": "the barrier from the lowest earlier minimum on the surface to the saddle, in eV", "methods_and_checks": ["Plane-wave PAW DFT on slabs in the DFT code, with no zero-point terms. A learned potential proposed the structures, r²SCAN+rVV10 converged them, and any other method is a single point on those. This sort of step missed our check against measurements. Against 3 measured activation energies for an H atom to take hydrogen from silicon or diamond, with zero-point terms added and the lowest of our mechanisms for each, r²SCAN+rVV10 was off by 0.15 eV on average (131% of their mean size), and too low in each. Most of that error is diamond's, as silicon has almost no barrier. RPBE has no dispersion term, so can put a state that dispersion binds, as it does a large adsorbed molecule, far too high. The methods' agreement is therefore also counted without it."], "members": [{"member": "CH₃(g) + H* → CH₄(g)", "note": "Its own record lists a doubt. It counts from the gas bound at another site.", "r²SCAN+rVV10": 1.35, "HSE06-D3(BJ)": 1.43, "rev-vdW-DF2": 1.08, "RPBE": 0.83, "ωB97M-V": 1.65}, {"member": "H(g) + H* → H₂(g)", "r²SCAN+rVV10": 0.31, "HSE06-D3(BJ)": 0.48, "rev-vdW-DF2": 0.18, "RPBE": 0.23}, {"member": "NH₂(g) + H* → NH₃(g)", "note": "Only a part of the step has a saddle."}]}, {"quantity": "the largest rise on the whole way from the reactants to the products, any desorption included, in eV", "methods_and_checks": ["Plane-wave PAW DFT on slabs in the DFT code, with no zero-point terms. A learned potential proposed the structures, r²SCAN+rVV10 converged them, and any other method is a single point on those. This sort of step missed our check against measurements. Against 3 measured activation energies for an H atom to take hydrogen from silicon or diamond, with zero-point terms added and the lowest of our mechanisms for each, r²SCAN+rVV10 was off by 0.15 eV on average (131% of their mean size), and too low in each. Most of that error is diamond's, as silicon has almost no barrier. RPBE has no dispersion term, so can put a state that dispersion binds, as it does a large adsorbed molecule, far too high. The methods' agreement is therefore also counted without it."], "members": [{"member": "CH₃(g) + H* → CH₄(g)", "note": "Its own record lists a doubt. It counts from the gas bound at another site.", "r²SCAN+rVV10": 1.35, "HSE06-D3(BJ)": 1.43, "rev-vdW-DF2": 1.08, "RPBE": 0.83, "ωB97M-V": 1.65}, {"member": "H(g) + H* → H₂(g)", "r²SCAN+rVV10": 0.31, "HSE06-D3(BJ)": 0.48, "rev-vdW-DF2": 0.18, "RPBE": 0.28, "ωB97M-V": 0.63}, {"member": "NH₂(g) + H* → NH₃(g)", "note": "Its own record lists a doubt.", "r²SCAN+rVV10": 1.78, "HSE06-D3(BJ)": 1.79, "rev-vdW-DF2": 1.61, "RPBE": 1.08}], "agreement": {"margin": 0.03, "all methods but RPBE": {"on_each_member's_sign": {"agree": 3, "disagree": 0}, "on_each_pair's_order": {"agree": 3, "disagree": 0}}, "all methods": {"on_each_member's_sign": {"agree": 3, "disagree": 0}, "on_each_pair's_order": {"agree": 3, "disagree": 0}}, "HSE06-D3(BJ) against r²SCAN+rVV10": {"on_each_member's_sign": {"agree": 3, "disagree": 0}, "on_each_pair's_order": {"agree": 3, "disagree": 0}, "mean_difference": 0.0867, "mean_absolute_difference_as_percent_of_the_mean_size": 7.6, "mean_absolute_difference_in_changes_between_members_as_percent_of_their_mean_size": 10.9}, "rev-vdW-DF2 against r²SCAN+rVV10": {"on_each_member's_sign": {"agree": 3, "disagree": 0}, "on_each_pair's_order": {"agree": 3, "disagree": 0}, "mean_difference": -0.19, "mean_absolute_difference_as_percent_of_the_mean_size": 16.6, "mean_absolute_difference_in_changes_between_members_as_percent_of_their_mean_size": 9.5}, "ωB97M-V against r²SCAN+rVV10": {"on_each_member's_sign": {"agree": 2, "disagree": 0}, "on_each_pair's_order": {"agree": 1, "disagree": 0}, "mean_difference": 0.31, "mean_absolute_difference_as_percent_of_the_mean_size": 37.3, "mean_absolute_difference_in_changes_between_members_as_percent_of_their_mean_size": 1.9}, "RPBE against r²SCAN+rVV10": {"on_each_member's_sign": {"agree": 3, "disagree": 0}, "on_each_pair's_order": {"agree": 3, "disagree": 0}, "mean_difference": -0.417, "mean_absolute_difference_as_percent_of_the_mean_size": 36.3, "mean_absolute_difference_in_changes_between_members_as_percent_of_their_mean_size": 45.6}}}, {"quantity": "the saddle's energy from the gas, in eV", "methods_and_checks": ["Plane-wave PAW DFT on slabs in the DFT code, with no zero-point terms. A learned potential proposed the structures, r²SCAN+rVV10 converged them, and any other method is a single point on those. This sort of step missed our check against measurements. Against 3 measured activation energies for an H atom to take hydrogen from silicon or diamond, with zero-point terms added and the lowest of our mechanisms for each, r²SCAN+rVV10 was off by 0.15 eV on average (131% of their mean size), and too low in each. Most of that error is diamond's, as silicon has almost no barrier. RPBE has no dispersion term, so can put a state that dispersion binds, as it does a large adsorbed molecule, far too high. The methods' agreement is therefore also counted without it."], "members": [{"member": "CH₃(g) + H* → CH₄(g)", "note": "Its own record lists a doubt.", "r²SCAN+rVV10": 0.36, "HSE06-D3(BJ)": 0.38, "rev-vdW-DF2": 0.18, "RPBE": 0.39, "ωB97M-V": 0.6}, {"member": "H(g) + H* → H₂(g)", "r²SCAN+rVV10": 0.27, "HSE06-D3(BJ)": 0.48, "rev-vdW-DF2": 0.12, "RPBE": 0.28, "ωB97M-V": 0.63}, {"member": "NH₂(g) + H* → NH₃(g)", "note": "Only a part of the step has a saddle."}], "agreement": {"margin": 0.03, "all methods but RPBE": {"on_each_member's_sign": {"agree": 2, "disagree": 0}, "on_each_pair's_order": {"agree": 0, "disagree": 1}}, "all methods": {"on_each_member's_sign": {"agree": 2, "disagree": 0}, "on_each_pair's_order": {"agree": 0, "disagree": 1}}, "HSE06-D3(BJ) against r²SCAN+rVV10": {"on_each_member's_sign": {"agree": 2, "disagree": 0}, "on_each_pair's_order": {"agree": 0, "disagree": 1}, "mean_difference": 0.115, "mean_absolute_difference_as_percent_of_the_mean_size": 36.5, "mean_absolute_difference_in_changes_between_members_as_percent_of_their_mean_size": 211.1}, "rev-vdW-DF2 against r²SCAN+rVV10": {"on_each_member's_sign": {"agree": 2, "disagree": 0}, "on_each_pair's_order": {"agree": 1, "disagree": 0}, "mean_difference": -0.165, "mean_absolute_difference_as_percent_of_the_mean_size": 52.4, "mean_absolute_difference_in_changes_between_members_as_percent_of_their_mean_size": 33.3}, "ωB97M-V against r²SCAN+rVV10": {"on_each_member's_sign": {"agree": 2, "disagree": 0}, "on_each_pair's_order": {"agree": 0, "disagree": 0, "too_close_to_tell": 1}, "mean_difference": 0.3, "mean_absolute_difference_as_percent_of_the_mean_size": 95.2, "mean_absolute_difference_in_changes_between_members_as_percent_of_their_mean_size": 133.3}, "RPBE against r²SCAN+rVV10": {"on_each_member's_sign": {"agree": 2, "disagree": 0}, "on_each_pair's_order": {"agree": 1, "disagree": 0}, "mean_difference": 0.02, "mean_absolute_difference_as_percent_of_the_mean_size": 6.3, "mean_absolute_difference_in_changes_between_members_as_percent_of_their_mean_size": 22.2}}}, {"quantity": "the adsorption energy, in eV", "methods_and_checks": ["Plane-wave PAW DFT on slabs in the DFT code, with no zero-point terms. A learned potential proposed the structures, r²SCAN+rVV10 converged them, and any other method is a single point on those. This sort of step missed our check against measurements. Against 3 measured activation energies for an H atom to take hydrogen from silicon or diamond, with zero-point terms added and the lowest of our mechanisms for each, r²SCAN+rVV10 was off by 0.15 eV on average (131% of their mean size), and too low in each. Most of that error is diamond's, as silicon has almost no barrier. RPBE has no dispersion term, so can put a state that dispersion binds, as it does a large adsorbed molecule, far too high. The methods' agreement is therefore also counted without it."], "members": [{"member": "CH₃(g) + H* → CH₄(g)", "note": "Its own record lists a doubt. In its adsorbed state the surface is already a radical, so the gas has begun to react.", "r²SCAN+rVV10": -0.98, "HSE06-D3(BJ)": -1.05, "rev-vdW-DF2": -0.9, "RPBE": -0.45, "ωB97M-V": -1.05}, {"member": "H(g) + H* → H₂(g)", "r²SCAN+rVV10": -0.05, "HSE06-D3(BJ)": 0.01, "rev-vdW-DF2": -0.06, "RPBE": 0.05, "ωB97M-V": 0.08}, {"member": "NH₂(g) + H* → NH₃(g)", "note": "Its own record lists a doubt. In its adsorbed state the surface is already a radical, so the gas has begun to react.", "r²SCAN+rVV10": -1.75, "HSE06-D3(BJ)": -1.69, "rev-vdW-DF2": -1.71, "RPBE": -1.18}], "agreement": {"margin": 0.03, "all methods but RPBE": {"on_each_member's_sign": {"agree": 2, "disagree": 1}, "on_each_pair's_order": {"agree": 3, "disagree": 0}}, "all methods": {"on_each_member's_sign": {"agree": 2, "disagree": 1}, "on_each_pair's_order": {"agree": 3, "disagree": 0}}, "HSE06-D3(BJ) against r²SCAN+rVV10": {"on_each_member's_sign": {"agree": 2, "disagree": 0, "too_close_to_tell": 1}, "on_each_pair's_order": {"agree": 3, "disagree": 0}, "mean_difference": 0.0167, "mean_absolute_difference_as_percent_of_the_mean_size": 6.8, "mean_absolute_difference_in_changes_between_members_as_percent_of_their_mean_size": 7.6}, "rev-vdW-DF2 against r²SCAN+rVV10": {"on_each_member's_sign": {"agree": 3, "disagree": 0}, "on_each_pair's_order": {"agree": 3, "disagree": 0}, "mean_difference": 0.0367, "mean_absolute_difference_as_percent_of_the_mean_size": 4.7, "mean_absolute_difference_in_changes_between_members_as_percent_of_their_mean_size": 5.3}, "ωB97M-V against r²SCAN+rVV10": {"on_each_member's_sign": {"agree": 1, "disagree": 1}, "on_each_pair's_order": {"agree": 1, "disagree": 0}, "mean_difference": 0.03, "mean_absolute_difference_as_percent_of_the_mean_size": 19.4, "mean_absolute_difference_in_changes_between_members_as_percent_of_their_mean_size": 21.5}, "RPBE against r²SCAN+rVV10": {"on_each_member's_sign": {"agree": 2, "disagree": 1}, "on_each_pair's_order": {"agree": 3, "disagree": 0}, "mean_difference": 0.4, "mean_absolute_difference_as_percent_of_the_mean_size": 43.2, "mean_absolute_difference_in_changes_between_members_as_percent_of_their_mean_size": 27.6}}}, {"quantity": "the reaction energy, in eV", "methods_and_checks": ["Plane-wave PAW DFT on slabs in the DFT code, with no zero-point terms. A learned potential proposed the structures, r²SCAN+rVV10 converged them, and any other method is a single point on those. This sort of step missed our check against measurements. Against 3 measured activation energies for an H atom to take hydrogen from silicon or diamond, with zero-point terms added and the lowest of our mechanisms for each, r²SCAN+rVV10 was off by 0.15 eV on average (131% of their mean size), and too low in each. Most of that error is diamond's, as silicon has almost no barrier. RPBE has no dispersion term, so can put a state that dispersion binds, as it does a large adsorbed molecule, far too high. The methods' agreement is therefore also counted without it."], "members": [{"member": "CH₃(g) + H* → CH₄(g)", "note": "Its own record lists a doubt.", "r²SCAN+rVV10": 0.17, "HSE06-D3(BJ)": 0.21, "rev-vdW-DF2": 0.04, "RPBE": 0.0, "ωB97M-V": 0.26}, {"member": "H(g) + H* → H₂(g)", "r²SCAN+rVV10": 0.18, "HSE06-D3(BJ)": 0.43, "rev-vdW-DF2": 0.07, "RPBE": 0.08, "ωB97M-V": 0.44}, {"member": "NH₂(g) + H* → NH₃(g)", "note": "Its own record lists a doubt.", "r²SCAN+rVV10": 0.04, "HSE06-D3(BJ)": 0.1, "rev-vdW-DF2": -0.1, "RPBE": -0.1}], "agreement": {"margin": 0.03, "all methods but RPBE": {"on_each_member's_sign": {"agree": 2, "disagree": 1}, "on_each_pair's_order": {"agree": 2, "disagree": 0, "too_close_to_tell": 1}}, "all methods": {"on_each_member's_sign": {"agree": 1, "disagree": 1, "too_close_to_tell": 1}, "on_each_pair's_order": {"agree": 2, "disagree": 0, "too_close_to_tell": 1}}, "HSE06-D3(BJ) against r²SCAN+rVV10": {"on_each_member's_sign": {"agree": 3, "disagree": 0}, "on_each_pair's_order": {"agree": 2, "disagree": 0, "too_close_to_tell": 1}, "mean_difference": 0.117, "mean_absolute_difference_as_percent_of_the_mean_size": 89.7, "mean_absolute_difference_in_changes_between_members_as_percent_of_their_mean_size": 150.0}, "rev-vdW-DF2 against r²SCAN+rVV10": {"on_each_member's_sign": {"agree": 2, "disagree": 1}, "on_each_pair's_order": {"agree": 2, "disagree": 0, "too_close_to_tell": 1}, "mean_difference": -0.127, "mean_absolute_difference_as_percent_of_the_mean_size": 97.4, "mean_absolute_difference_in_changes_between_members_as_percent_of_their_mean_size": 21.4}, "ωB97M-V against r²SCAN+rVV10": {"on_each_member's_sign": {"agree": 2, "disagree": 0}, "on_each_pair's_order": {"agree": 0, "disagree": 0, "too_close_to_tell": 1}, "mean_difference": 0.175, "mean_absolute_difference_as_percent_of_the_mean_size": 100.0, "mean_absolute_difference_in_changes_between_members_as_percent_of_their_mean_size": null}, "RPBE against r²SCAN+rVV10": {"on_each_member's_sign": {"agree": 1, "disagree": 1, "too_close_to_tell": 1}, "on_each_pair's_order": {"agree": 2, "disagree": 0, "too_close_to_tell": 1}, "mean_difference": -0.137, "mean_absolute_difference_as_percent_of_the_mean_size": 105.1, "mean_absolute_difference_in_changes_between_members_as_percent_of_their_mean_size": 50.0}}}]}